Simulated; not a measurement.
{"formula": "Tl2SeO4", "space_group": "Pnma", "property": "the elastic constants, and the bulk, shear and Young's moduli", "method": {"name": "small strains, starting from the crystal as relaxed in vdW-DF2", "program": "VASP 6.6.1", "run_in": "vdW-DF2", "as_run": ["VASP strained the relaxed crystal, in vdW-DF2."], "in_general": "The cell is strained slightly along each independent direction, its atoms are relaxed, and the elastic constants are read from the stresses, in the ground state's own method and magnetic order. The moduli are Hill's means for a dense polycrystal at 0 K. They say how a perfect crystal gives at first, and nothing of when it yields or breaks. Our DFT code, VASP or ABINIT gives the forces and stresses, and our own scripts fit the constants to them. Outside our DFT code they also relax the atoms, and they correct VASP's stress for its cutoff."}, "notes": ["VASP strained the relaxed crystal, in vdW-DF2."], "caution": "Some of these results are doubtful; see the notes after them.", "structure": {"cell": {"a": 8.176, "b": 6.41, "c": 11.09}, "sites": [["Tl", "4c", -0.008, 0.25, 0.2123], ["Tl", "4c", 0.3255, 0.25, 0.9221], ["Se", "4c", 0.2923, 0.25, 0.5848], ["O", "4c", 0.1861, 0.25, 0.4515], ["O", "4c", 0.4967, 0.25, 0.5554], ["O", "8d", 0.2402, 0.0326, 0.6657]], "relaxed_in": "vdW-DF2", "starting_structure": "a measured one from the Crystallography Open Database"}, "values": {"bulk_modulus_in_GPa": null, "shear_modulus_in_GPa": null, "Young's_modulus_in_GPa": null}, "notes_on_the_results": {"notes": ["Stiffness: a strain of about 1% moves atoms by up to 0.36 Å, too far for the stresses to be taken as linear in it, so there are no reliable elastic constants. The crystal is very soft along that motion, or unstable. Atoms of the site O1 move furthest, one of them roughly along b, under the strain ε₃ = +1%, ε₆ = −1.5% (x along a and y in the plane of a and b).", "A linear fit to the stresses all the same gives, in GPa, C₁₁ = 37.0, C₁₂ = 11.0, C₁₃ = 16.8, C₂₂ = 26.5, C₂₃ = 19.9, C₃₃ = 36.4, C₄₄ = 4.2, C₅₅ = 9.8, C₆₆ = 0.3 (atoms relaxed under strains of about 1%, x along a and y in the plane of a and b). Hill's mean of those gives a bulk modulus of 21.1 GPa and a shear modulus of 3.8 GPa. These numbers may be far off, and don't count as results."]}, "run_times": {"this_calculation": ["The learned potential PET-OMat, finite-difference Hessian to precondition DFT's relaxation, 6 runs (28 atoms): 13 to 17 s each on 4 vCPUs (AMD EPYC), summing to 91 s.", "VASP, vdW-DF2 relaxation in a fixed cell for the elastic constants, 6 runs (28 atoms, 36 k-points): from 19 min (8 steps) to 87 min (18 steps) on 32 vCPUs, summing to 4.9 h.", "Together these used 156 vCPU-hours."]}}